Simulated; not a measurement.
{"formula": "C16H13FN2O2", "space_group": "P-1", "property": "orbital make-up of the electronic states", "method": {"name": "r²SCAN+rVV10, with Löwdin's projections of the states", "program": "our DFT code", "known_error": "In our tests on 61 crystals, our DFT code and VASP agreed within 0.05 eV on a centre and 1 point on a share nine times in ten, but another choice of orbitals often changes a share by 10 to 60% of itself, and typically moves a centre by 0.1 eV, or by 0.3 for an early metal's d and 0.7 for a metal's p."}, "notes": ["Our DFT code projects the states on free atoms' orbitals, made orthogonal by Löwdin's method, and our own script averages over energy, so counts and shares are approximate.", "A shell's centre is the mean energy of the middle 80% of its filled states, over all its element's atoms, and its marks are the means around their 10% and 90% points. Its count includes its share of the bonds, so a formally empty shell has one too.", "What a shell has below the lowest energy that is counted, as in the 2s bands of N, O and F, is left out, so its count can be short.", "Energies are from the valence-band top, and states are counted down to −12 eV. A shell may have gaps between its marks, so its centre is a mean and needn't be a level. Weight in a distant band can pull a mark far out, and the centre too.", "The shares of the highest filled and the lowest empty state are means over any states that are degenerate with them. Those within 0.3 eV can differ, since a flatter band nearby can outweigh that state.", "The rest of the states lies in shells that aren't named, such as most elements' outer s, or in no orbital, as between the atoms.", "The remaining notes are on the crystal's structure and ground state.", "In a crystal of molecules, the gap in r²SCAN+rVV10 was typically 35 to 45% narrower than by G₀W₀ in our tests."], "structure": {"cell": {"a": 8.599, "b": 8.771, "c": 9.615, "alpha": 71.21, "beta": 74.67, "gamma": 75.36}, "sites": [["C", "2i", 0.0119, 0.0471, 0.2211], ["C", "2i", 0.0266, 0.284, 0.9456], ["C", "2i", 0.0887, 0.6613, 0.5442], ["C", "2i", 0.0962, 0.691, 0.9328], ["C", "2i", 0.1049, 0.8094, 0.7948], ["C", "2i", 0.134, 0.0267, 0.0983], ["C", "2i", 0.1448, 0.1412, 0.9602], ["C", "2i", 0.2201, 0.6397, 0.612], ["C", "2i", 0.2391, 0.7801, 0.6616], ["C", "2i", 0.3202, 0.4888, 0.6419], ["C", "2i", 0.3146, 0.3252, 0.1677], ["C", "2i", 0.3444, 0.4577, 0.2236], ["C", "2i", 0.3549, 0.1562, 0.2745], ["C", "2i", 0.4062, 0.7435, 0.6982], ["C", "2i", 0.4752, 0.8798, 0.6954], ["C", "2i", 0.497, 0.5909, 0.7257], ["H", "2i", 0.0066, 0.9508, 0.3256], ["H", "2i", 0.0307, 0.3757, 0.8381], ["H", "2i", 0.1863, 0.5782, 0.9448], ["H", "2i", 0.187, 0.3492, 0.1561], ["H", "2i", 0.2067, 0.3496, 0.5789], ["H", "2i", 0.2401, 0.1166, 0.8668], ["H", "2i", 0.2302, 0.8931, 0.57], ["H", "2i", 0.2458, 0.4817, 0.3173], ["H", "2i", 0.2703, 0.1493, 0.3833], ["H", "2i", 0.344, 0.5752, 0.1373], ["H", "2i", 0.3425, 0.0584, 0.2337], ["H", "2i", 0.3867, 0.2477, 0.64], ["H", "2i", 0.3913, 0.3276, 0.0562], ["O", "2i", 0.3984, 0.0211, 0.6619], ["O", "2i", 0.4506, 0.4613, 0.7085], ["N", "2i", 0.0224, 0.3166, 0.512], ["N", "2i", 0.3079, 0.3552, 0.612], ["F", "2i", 0.2485, 0.8874, 0.115]], "relaxed_in": "r²SCAN+rVV10", "starting_structure": "a measured one from the Crystallography Open Database"}, "values": {"filled_shells": {"C 2p": {"electrons_per_atom": 2.6, "centre_eV": -5.24, "lower_mark_eV": -9.5, "upper_mark_eV": -1.4}, "H 1s": {"electrons_per_atom": 0.6, "centre_eV": -5.84, "lower_mark_eV": -9.7, "upper_mark_eV": -3.2}, "O 2p": {"electrons_per_atom": 4.2, "centre_eV": -4.66, "lower_mark_eV": -8.2, "upper_mark_eV": -1.0}, "N 2p": {"electrons_per_atom": 3.8, "centre_eV": -4.74, "lower_mark_eV": -8.9, "upper_mark_eV": -1.2}, "F 2p": {"electrons_per_atom": 5.3, "centre_eV": -6.01, "lower_mark_eV": -9.4, "upper_mark_eV": -3.3}}, "shares_within_0.3_eV_of_the_valence_band_top_percent": {"C 2p": 55, "N 2p": 37, "O 2p": 3, "H 1s": 2, "F 2p": 1, "the rest": 2}, "shares_within_0.3_eV_of_the_conduction_band_bottom_percent": {"C 2p": 70, "O 2p": 17, "H 1s": 5, "N 2p": 5, "the rest": 3}, "shares_of_the_highest_filled_state_percent": {"C 2p": 54, "N 2p": 36, "O 2p": 4, "H 1s": 3, "the rest": 3}, "shares_of_the_lowest_empty_state_percent": {"C 2p": 70, "O 2p": 16, "N 2p": 6, "H 1s": 5, "the rest": 3}}, "ground_state": {"method": "r²SCAN+rVV10", "program": "our DFT code", "energy_above_hull_meV_per_atom": 260, "magnetic_order": "none"}, "notes_on_the_results": {"notes": ["The remaining notes are on the crystal's structure and ground state.", "Its volume ends 7% smaller than in the measured structure from which it began. The calculation leaves out thermal and zero-point expansion."]}, "run_times": {"this_property": ["Our DFT code, r²SCAN+rVV10 single point with density of states (68 atoms, 3×3×3 k-mesh, 7×7×7 k-mesh for the density of states): 2.5 min on 16 vCPUs (AMD EPYC)."]}}